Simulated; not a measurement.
{"step": "CH3NH* → CH3N* + H*", "face": "CoSi(100)", "about": "Part of a network of reactions for the thermal atomic layer deposition of CoSi on itself. The slab was cut from the crystal at rev-vdW-DF2's lattice (a = 4.419 Å), and is 7.5 Å thick, with its lowest 50% of atoms held and Co and Si outermost. In rev-vdW-DF2 it had the lowest surface energy, by only 1 to 3%, of 29 endings of 6 low-index faces that aren't polar, each in its smallest cell, at chemical potentials midway between those of the film's equilibria with its two neighbouring solids. In rev-vdW-DF2's tests of this slab with Cl, CO and an adatom, a finer k-mesh than the energies' moved an energy of adsorption by up to 0.008 eV (0.5%), a wider cell (where the site was the same) by 0.005 eV (0.3%), and more held layers by 0.01 eV (0.7%), where the percentages are of those energies' mean size. The clean slab has no moment in rev-vdW-DF2, but r²SCAN+rVV10 has a magnetic state that is 20 meV an atom lower, which isn't used.", "method": "Plane-wave PAW DFT in our DFT code. rev-vdW-DF2 made the structures and vibrations, from starts that learned potentials proposed, and r²SCAN+rVV10, optB88-vdW and RPBE are single points on those structures. optB88-vdW is close kin to rev-vdW-DF2, so their agreement shows little, and RPBE has no dispersion, so it binds large fragments too weakly. A star marks what is adsorbed. Each fragment is alone in its cell on a clean face, where a film that grows is crowded and rough. Energies are electronic, with no zero-point energy unless they say so. The slab is Co48Si48, with its lowest 48 atoms held, in a cell of 1.17 nm² by 25 Å, with a dipole correction. Its k-mesh is 2×2 shifted for structures and 3×3 for energies, which are extrapolated from a Gaussian smearing of 0.2 eV. Each energy had a search for lower electronic states. rev-vdW-DF2's also tested for a magnet, and the other methods have spin only where it found one. Wavenumbers are with the slab held still, so by the reduced mass the stretch of a bond to one of its atoms is too low, by up to about half where that atom is much the lighter. Reactants and products are each at their lowest found, and apart, from runs that aren't among those timed here. Atoms count as bonded within 1.22 times the sum of their covalent radii plus 0.1 Å, and hollows of different stacking aren't told apart.", "search": "The learned potential PET-MAD began 18 scans and 40 guesses with the bonds half made, and refined the lowest, which it also tried at 24 other places. Another learned potential climbed from 32 copies of the lowest tops. DFT tried 4 of the lowest paths, and a lower one may exist. Moves between sites and conformers are taken to be faster than the step. One calculator jumped between all these structures, which is the likely cause of any warning on its trajectory's energy.", "known_errors": ["Against 15 barriers of small molecules on Ru, Rh, Ir and NiAl, derived from measurements (three are those of functionals that match molecular beams, one of them RPBE), the mean absolute error was 0.41 eV (46% of the mean size) in rev-vdW-DF2, 0.50 (55%) in r²SCAN+rVV10, 0.35 (39%) in optB88-vdW and 0.16 (18%) in RPBE. On average rev-vdW-DF2 put the 7 from the gas 0.56 eV (77%) too low, the 5 splittings on the surface 0.29 eV (31%) too low and the 3 recombinations 0.28 eV (22%) too high. In rev-vdW-DF2, 29 differences between them of over 0.2 eV (0.87 on average) were 58% off, and 86% had the right sign. So rev-vdW-DF2 missed our pass mark (0.2 eV and 25%, with differences under 50% off and 85% right in sign). RPBE met it. Trends between faces are barely tested. No measured case had a halogen, a precursor or a large ligand, or was on Mo or a silicide.", "A random 162 steps were searched again on PET-MAD alone, about three times as hard and from another seed. In rev-vdW-DF2 its top was over 0.1 eV lower (about 14% of a typical barrier) in 24, and that much higher in 11. Only 10 of the lower ones were converged saddles that lead to the products, and those were at most 0.5 eV lower.", "As a test of the program alone, VASP made r²SCAN+rVV10 single points on the same structures for 1099 steps of smaller fragments without spin. Its barriers differed from our DFT code's by a mean 0.004 eV (0.6% of their mean size), and by at most 0.03."], "outcome": "The top is a saddle that was converged on DFT's forces, with a negative curvature along its mode. DFT relaxations from its two sides gave the structures before and after it. Those could stop at 0.05 eV/Å, so either may be a shelf and no true minimum.", "top_above_the_reactants_eV": {"rev-vdW-DF2": 1.43, "r²SCAN+rVV10": 1.53, "optB88-vdW": 1.45, "RPBE": 1.54, "range": "0.11 eV, 7% of their mean size (0.10 eV without RPBE)"}, "reaction_energy_eV": {"rev-vdW-DF2": 0.49, "r²SCAN+rVV10": 0.56, "optB88-vdW": 0.46, "RPBE": 0.62, "range": "0.16 eV, 30% of their mean size (0.10 eV without RPBE)", "signs": "agree"}, "rates": {"about": "By transition-state theory, at kT/h over the highest in free energy of the top and the two sides, with no tunnelling, diffusion or count of equivalent paths. Where two fragments meet, a constant is per site, and is to be multiplied by both coverages. The adsorbate's atoms vibrate harmonically on a rigid slab, with imaginary modes and those under 50 cm⁻¹ raised to that, which understates the entropy of what is loosely bound.", "°C": [200, 300, 400], "forward": {"rev-vdW-DF2_zero_point_change_to_the_top_eV": -0.2, "rev-vdW-DF2_prefactor_over_the_top_at_300_°C_per_s": "1.0e+13", "log10_rate_constant_per_s": {"rev-vdW-DF2": [-0.1, 2.3, 3.9], "r²SCAN+rVV10": [-1.2, 1.3, 3.2], "optB88-vdW": [-0.4, 2.0, 3.7], "RPBE": [-1.3, 1.2, 3.0], "range": [1.2, 1.1, 0.9], "range_without_RPBE": [1.1, 1.0, 0.7]}}, "backward": {"rev-vdW-DF2_zero_point_change_to_the_top_eV": -0.05, "rev-vdW-DF2_prefactor_over_the_top_at_300_°C_per_s": "1.3e+13", "log10_rate_constant_per_s": {"rev-vdW-DF2": [3.6, 5.3, 6.5], "r²SCAN+rVV10": [3.2, 5.0, 6.3], "optB88-vdW": [3.0, 4.8, 6.1], "RPBE": [3.7, 5.4, 6.6], "range": [0.7, 0.6, 0.5], "range_without_RPBE": [0.6, 0.5, 0.4]}}}, "in_rev-vdW-DF2": {"apart": {"CH3NH*": "N to 1 Co and 1 Si", "CH3N*": "N to 1 Co and 2 Si", "H*": "H to 1 Co and 1 Si"}, "along_the_path": {"before": {"eV_against_the_top_on_the_structures_mesh": -1.4, "parting_N5–H6_Å": 1.03, "bonded": "N to 1 Co and 1 Si"}, "top": {"eV_against_the_top_on_the_structures_mesh": 0.0, "parting_N5–H6_Å": 1.53, "bonded": "N to 1 Co and 1 Si; H to 1 Co"}, "after": {"eV_against_the_top_on_the_structures_mesh": -0.6, "parting_N5–H6_Å": 2.39, "bonded": "N to 1 Co and 1 Si; H to 1 Co and 1 Si"}}, "at_the_top": {"bonds_to_the_slab_Å": {"N5–Si(s)": [1.75], "N5–Co(s)": [1.96], "H6–Co(s)": [1.51]}, "own_bonds_Å": {"C1–H2": 1.12, "C1–H3": 1.1, "C1–H4": 1.1, "C1–N5": 1.45}, "bader_charge_e": -0.94, "bader_charges_e": {"C1": 0.35, "H2": -0.01, "H3": 0.02, "H4": 0.01, "N5": -1.38, "H6": 0.06}, "work_function_eV": {"clean": 4.79, "with_it": 4.6}, "d_band_centre_of_the_bonded_atoms_when_clean_eV": -1.05, "largest_move_of_a_slab_atom_Å": 0.14, "wavenumbers_cm-1": "1040i 112 152 197 243 375 415 610 1059 1080 1122 1387 1410 1411 1907 2682 2939 2991", "structure_Å": "C1 0.00 0.00 2.42; H2 -0.92 -0.43 1.94; H3 0.46 -0.80 3.01; H4 -0.32 0.81 3.09; N5 0.94 0.49 1.43; H6 0.79 2.01 1.55; Si(s) 1.73 -0.36 0.12; Co(s) 0.64 1.85 0.06"}}, "run_times": ["a search for a fragment's poses with the learned potential PET-MAD (102 atoms): 308 s on 16 vCPUs (AMD EPYC).", "a search for a step's saddles with the learned potential PET-MAD (102 atoms): 1,276 s on 16 vCPUs (AMD EPYC).", "rev-vdW-DF2 search for a saddle and its ends in our DFT code, with the learned potential PET-MAD choosing the steps, 2 runs (102 atoms): 1,086 to 1,136 s each on 16 vCPUs (AMD EPYC).", "rev-vdW-DF2 relaxation of a slab in our DFT code (96 atoms): 26 s on 16 vCPUs (AMD EPYC).", "rev-vdW-DF2 single point on a slab in our DFT code, with a search for lower electronic states, 3 runs (96 to 102 atoms): 18 to 600 s each on 16 vCPUs (AMD EPYC).", "r²SCAN+rVV10 single point on a slab in our DFT code, with a search for lower electronic states, 2 runs (96 to 102 atoms): 173 to 250 s each on 16 vCPUs (AMD EPYC).", "optB88-vdW single point on a slab in our DFT code, with a search for lower electronic states, 2 runs (96 to 102 atoms): 42 to 82 s each on 16 vCPUs (AMD EPYC).", "RPBE single point on a slab in our DFT code, with a search for lower electronic states, 2 runs (96 to 102 atoms): 36 to 70 s each on 16 vCPUs (AMD EPYC).", "searches for saddles and their ends with a learned potential, and not DFT (102 atoms): 10 s on one shared H100.", "rev-vdW-DF2 force constants of an adsorbate by finite differences in our DFT code (102 atoms): 829 s on 16 vCPUs (AMD EPYC)."]}